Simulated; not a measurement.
{"property": "binding energies and charge levels of a defect pair", "host": "SiGe, ordered as zinc blende (the real alloy is random)", "formula": "SiGe", "space_group": "F-43m", "defect": "As on a site of Si next to B on a site of Si", "symbol": "As_Si–B_Si", "method": "The defects' values and the gaps are calculated by DFT, and not measured. The main ones are the hybrid HSE06's, with r²SCAN's beside them where those were obtained. The program is the DFT code, a plane-wave PAW code, at 420 eV, with one mean-value k-point in each supercell. In every functional the cell is held at r²SCAN's lattice, and the host's sites and the distances between them are r²SCAN's. At each charge r²SCAN relaxed many starts in the small cell (sites, bonds made or broken, spins and random moves), and the best of those in the main cell. HSE06 then relaxed the best few at the charges that might be stable, with further starts where a carrier might settle on one atom. In the main cell the lowest states' energies add r²SCAN's change from that k-point to a 2×2×2 mesh. Charged cells have Kumagai and Oba's correction (Phys. Rev. B 89, 195205), by our own code, with the static permittivity. Band edges are the perfect crystal's in the same functional, a hybrid's from a coarse mesh plus r²SCAN's change to a fine one, and they aren't shifted to the measured gap. As a check of the size, r²SCAN's lowest structures were relaxed again in the large cell. There is no spin–orbit coupling, dispersion term or vibrational energy. Each run's spin is collinear and fixed. Open shells with no net spin were tried only on dangling bonds in a covalent crystal, or where some moments had turned over by themselves. Holes on separate anions were mostly tried only with parallel spins, so their net spin is undecided.", "known_error": "Against 60 measured levels of pairs, most of them in Si and none a deep one in an oxide, this method's HSE06 missed by 0.09 eV on average and by at most 0.42, so close levels or spins may be in the wrong order, and 14 of the 60 came out metastable or at or beyond a band's edge. Against 18 measured binding energies HSE06 missed by 0.21 eV on average and by at most 0.74, nearly always binding too strongly. Other functionals' values weren't checked against measurements. Levels in wide-gap oxides and nitrides are probably less sure, since they move with the share of exact exchange. The large cell moved about 95% of r²SCAN's levels and bindings by 0.09 eV or less, though it tends to move a layered host's further. Searching 61 defects again, with three times the random moves, found a lower state in HSE06 for 5 of them, by 0.2 to 0.5 eV, and at 7 of 183 stable charges.", "definitions": "The two parts are nearest neighbours of their kinds of site, and an interstitial lies beside its partner or on an atom beside it. A binding energy is the separate parts' energy less the pair's, so it's positive where they attract. At a fixed charge the parts share it in the cheapest way that their counted states allow, which may leave a hole (h⁺) or an electron (e⁻) to the crystal. At a given Fermi level each has its own stable charge, and electrons come and go at that level. A neutral defect is the lowest of its neutral state and its charged ones with their carriers given to the crystal, at the band's edge or self-trapped. Each charge has the lowest sites, shape and spin that were found for it, so a level may join states on unlike sites. Levels are thermodynamic. Stable charges, structures and unlabelled values are HSE06's. A level at or just beyond an edge is of a localised state, and may lie inside the real gap, above all where HSE06's is too narrow. Another functional's values are for the same charges, from its own valence band, and may lie outside its own gap. They're left out where no such state was obtained in it, or its lowest isn't counted. A state isn't counted if a carrier has over 30% of its weight spread on the far half of the atoms, so shallow, hydrogen-like levels are missing, and such a donor or acceptor shows as charged across the gap. Nor is one in which the host breaks down at an extreme charge, by joining its anions with more holes than the parts bring or by further atoms leaving their sites, though most that have a milder charge's shape do count, as do most pairs with v_O at +2. Such states weren't searched in full. A state's energy is its cell's less the perfect cell's, with its electrons exchanged at the valence band's top and no reservoir for its atoms. Its nearest atoms are in Å from its middle. An atom's moment is the spin in its share of the cell, which can be a neighbour's dangling bond's. A small v is a vacancy.", "notes_with_values_in_HSE06_unless_they_name_another_method": ["Some of these results are doubtful; see the notes after them."], "band_gap_eV": {"HSE06": 1.1, "r2SCAN": 0.77}, "binding_energies": {"at_fixed_charge": [{"reaction": "As_Si(+1) + B_Si(-1) → As_Si–B_Si(0)", "binding_eV": {"HSE06": 0.33, "r2SCAN": 0.33, "r2SCAN_in_the_large_cell": 0.32}}], "by_fermi_level_in_HSE06": [{"fermi_level": "the valence band's top", "reaction": "As_Si(+1) + B_Si(-1) → As_Si–B_Si(0)", "binding_eV": {"HSE06": 0.33}}, {"fermi_level": "mid-gap", "reaction": "As_Si(+1) + B_Si(-1) → As_Si–B_Si(0)", "binding_eV": {"HSE06": 0.33}}, {"fermi_level": "the conduction band's bottom", "reaction": "As_Si(+1) + B_Si(-1) → As_Si–B_Si(0)", "binding_eV": {"HSE06": 0.33}}], "between_neutral_defects_in_HSE06": {"binding_eV": {"HSE06": 1.43}, "with_their_carriers_in_the_crystal": ["As_Si(+1)", "B_Si(-1)"]}, "further_apart_in_r2SCAN": {"charge": 0, "about": "Some pairings beyond nearest neighbours, on the nearest pair's kinds of site, each relaxed once at its spin, with no search. A negative energy means that it's bound more strongly.", "pairings": [{"sites_apart_Å": 5.55, "energy_above_the_nearest_pair_eV": {"r2SCAN": 0.1}}]}}, "stable_charges_in_HSE06": [0], "charge_transition_levels": [], "parts_alone": {"As_Si": {"stable_charges_in_HSE06": [1], "charge_transition_levels": []}, "B_Si": {"stable_charges_in_HSE06": [-1], "charge_transition_levels": []}}, "states": [{"method": "HSE06, with r²SCAN's change to the finer mesh in its energy", "charge": 0, "stable_for_fermi_levels_eV": [0.0, 1.1], "net_spin_μB": 0, "structure": "One B lies on a 4-fold site of Si, with 4 Ge at 2.13 to 2.15 Å. One As lies on a 4-fold site of Si, with 4 Ge at 2.48 to 2.53 Å. Those two atoms are 3.87 Å apart.", "energy_eV": {"HSE06": -3739.982}, "of_which_Kumagai_Oba_correction_eV": 0, "nearest_atoms": ["B -1.37 1.37 -0.02", "As 1.37 -1.37 0.02", "Ge -0.18 0.18 1.29", "Ge -2.61 0.12 -1.23", "Ge -0.13 2.61 -1.23", "Ge -2.60 2.60 1.24", "Ge -0.01 -2.83 -1.43", "Ge 2.83 0.01 -1.43", "Ge 2.82 -2.82 1.42"]}], "search": {"charges_tried": [-2, -1, 0, 1, 2], "r2SCAN_relaxations_in_the_small_cell": 207, "r2SCAN_relaxations_in_the_main_cell": 10, "HSE06_relaxations": 3}, "host_crystal": {"lattice": "relaxed in r²SCAN", "primitive_cell_Å": ["2.7725 -2.7725 0.0000", "-2.7725 0.0000 -2.7724", "2.7725 2.7725 0.0000"], "atoms_Å": ["Ge 2.7725 2.7725 0.0000", "Si 1.3863 -1.3863 -1.3862"], "static_permittivity_in_r2SCAN_xx_yy_zz": [13.0, 13.0, 13.0], "supercells": {"small": {"atoms": 64, "nearest_image_Å": 11.1}, "main": {"atoms": 216, "nearest_image_Å": 16.6, "matrix": [[3, 6, 3], [3, 0, 3], [3, 0, -3]], "k_point": [0.23, -0.23, -0.25]}, "large": {"atoms": 512, "nearest_image_Å": 22.2}}}, "notes_on_the_results": {"notes_with_values_in_HSE06_unless_they_name_another_method": ["As_Si–B_Si(0) is metastable: in r²SCAN the same atoms are 0.23 eV lower as another defect, which isn't counted and wasn't itself searched. There: One Ge lies 0.30 Å from a 4-fold site of Si, with 1 B at 2.16 Å and 3 Ge at 2.47 to 2.48 Å. One B lies on a 4-fold site of Ge, with 3 Si at 2.07 to 2.08 Å and 1 Ge at 2.16 Å. One As lies on a 4-fold site of Si, with 4 Ge at 2.48 to 2.49 Å.", "B_Si(-1) is metastable: in r²SCAN the same atoms are 0.30 eV lower as another defect, which isn't counted and wasn't itself searched. There: One Ge lies 0.31 Å from a 4-fold site of Si, with 1 B at 2.16 Å and 3 Ge at 2.48 Å. One B lies on a 4-fold site of Ge, with 3 Si at 2.08 Å and 1 Ge at 2.16 Å. Those two atoms are 2.16 Å apart."]}, "run_times": ["search of many r²SCAN relaxations, four at a time, in the small cell, 9 runs (64 atoms): 430 to 1,144 s each on 16 vCPUs (AMD EPYC).", "r²SCAN relaxation, in the main cell, 12 runs: 5 to 8 s each on one H100.", "HSE06 band edges, in the primitive cell (2 atoms): 12 s on 32 vCPUs (AMD EPYC).", "r²SCAN band edges, in the primitive cell, 2 runs (2 atoms): 7 to 19 s each on 32 vCPUs (AMD EPYC).", "HSE06 relaxation, in the main cell, 4 runs: 10 to 27 s each on one H100.", "r²SCAN single point, in the main cell on 2×2×2 k-points, 8 runs: 7 to 13 s each on one H100.", "r²SCAN single point, in the main cell, 3 runs: 4 to 6 s each on one H100.", "r²SCAN relaxation, in the large cell, 3 runs: 13 to 26 s each on one H100."]}